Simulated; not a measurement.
{"series": "infrared bands: dissociative adsorption, as the site's atoms change (reaction: SiH₂Cl₂(g) → SiH₂Cl* + Cl*; crystal: Si; face: (110); cover of the other sites: H; site: two bonded surface atoms)", "what_changes": "the site's atoms", "about": "These values are gathered from the members' own records, and the series may have further members that aren't given here. A pair of members is compared in the methods that have both. The methods disagree on it if two put it in opposite orders, each by more than any stated margin, and it's otherwise too close to tell if one is within that margin. Signs are counted likewise. A percentage is null where the mean size is within the margin. Agreement between methods doesn't show that they're right.", "quantities": [{"quantity": "the harmonic wavenumber of the mean M–H stretch of MH₂, after the step, in cm⁻¹", "methods_and_checks": ["Plane-wave PAW DFT on slabs in VASP 6.6.1, with each method's force constants at its own minimum, for the atoms around the named group alone. In the quantity's name, M stands for an added group's central atom, A for one of the face's own atoms other than C, N, O or a chalcogen, and Hal for a halogen. A mean is over r²SCAN+rVV10's modes of that motion, by our code's assignment, whatever their phase or intensity, so neither it nor a highest mode need be where a member's band peaks. The other methods' modes are matched to those. Anharmonicity, which these values lack, lowers a stretch of H by about 4%, or more if it's hydrogen-bonded. Against 31 measured bands of groups on semiconductors, r²SCAN+rVV10's wavenumbers (with anharmonicity for stretches of H, and otherwise harmonic) are a median 0.6% off, or 12 cm⁻¹, with 12 too high. 30 are within 6%, and the worst is 7% off. Of 23 differences of 20 cm⁻¹ or more between like bands, 23 have the right sign, and their median error is 30%. That passed our marks, which were a median of 2.5%, nine in ten within 6%, four signs in five, and differences to 50%."], "members": [{"member": "at two bonded surface atoms (bare Ge and bare Ge)", "note": "Here it's the mean Si–H stretch of SiH₂ on Cl and Ge.", "r²SCAN+rVV10": 2232.0, "rev-vdW-DF2": 2160.0, "PBEsol": 2153.0}, {"member": "at two bonded surface atoms (bare Si and bare Ge)", "note": "Here it's the mean Si–H stretch of SiH₂ on Cl and Ge.", "r²SCAN+rVV10": 2229.0, "rev-vdW-DF2": 2155.0, "PBEsol": 2151.0}, {"member": "at two bonded surface atoms (bare Si and bare Si)", "note": "Here it's the mean Si–H stretch of SiH₂ on Cl and Si.", "r²SCAN+rVV10": 2230.0, "rev-vdW-DF2": 2158.0, "PBEsol": 2147.0}], "agreement": {"margin": 10.0, "all methods": {"on_each_member's_sign": {"agree": 3, "disagree": 0}, "on_each_pair's_order": {"agree": 0, "disagree": 0, "too_close_to_tell": 3}}, "rev-vdW-DF2 against r²SCAN+rVV10": {"on_each_member's_sign": {"agree": 3, "disagree": 0}, "on_each_pair's_order": {"agree": 0, "disagree": 0, "too_close_to_tell": 3}, "mean_difference": -72.7, "mean_absolute_difference_as_percent_of_the_mean_size": 3.3, "mean_absolute_difference_in_changes_between_members_as_percent_of_their_mean_size": null}, "PBEsol against r²SCAN+rVV10": {"on_each_member's_sign": {"agree": 3, "disagree": 0}, "on_each_pair's_order": {"agree": 0, "disagree": 0, "too_close_to_tell": 3}, "mean_difference": -80.0, "mean_absolute_difference_as_percent_of_the_mean_size": 3.6, "mean_absolute_difference_in_changes_between_members_as_percent_of_their_mean_size": null}}}, {"quantity": "the harmonic wavenumber of the mean scissor of MH₂, after the step, in cm⁻¹", "methods_and_checks": ["Plane-wave PAW DFT on slabs in VASP 6.6.1, with each method's force constants at its own minimum, for the atoms around the named group alone. In the quantity's name, M stands for an added group's central atom, A for one of the face's own atoms other than C, N, O or a chalcogen, and Hal for a halogen. A mean is over r²SCAN+rVV10's modes of that motion, by our code's assignment, whatever their phase or intensity, so neither it nor a highest mode need be where a member's band peaks. The other methods' modes are matched to those. Anharmonicity, which these values lack, lowers a stretch of H by about 4%, or more if it's hydrogen-bonded. Against 31 measured bands of groups on semiconductors, r²SCAN+rVV10's wavenumbers (with anharmonicity for stretches of H, and otherwise harmonic) are a median 0.6% off, or 12 cm⁻¹, with 12 too high. 30 are within 6%, and the worst is 7% off. Of 23 differences of 20 cm⁻¹ or more between like bands, 23 have the right sign, and their median error is 30%. That passed our marks, which were a median of 2.5%, nine in ten within 6%, four signs in five, and differences to 50%."], "members": [{"member": "at two bonded surface atoms (bare Ge and bare Ge)", "note": "Here it's the mean scissor of SiH₂ on Cl and Ge.", "r²SCAN+rVV10": 928.0, "rev-vdW-DF2": 891.0, "PBEsol": 865.0}, {"member": "at two bonded surface atoms (bare Si and bare Ge)", "note": "Here it's the mean scissor of SiH₂ on Cl and Ge.", "r²SCAN+rVV10": 929.0, "rev-vdW-DF2": 893.0, "PBEsol": 869.0}, {"member": "at two bonded surface atoms (bare Si and bare Si)", "note": "Here it's the mean scissor of SiH₂ on Cl and Si.", "r²SCAN+rVV10": 920.0, "rev-vdW-DF2": 884.0, "PBEsol": 861.0}], "agreement": {"margin": 10.0, "all methods": {"on_each_member's_sign": {"agree": 3, "disagree": 0}, "on_each_pair's_order": {"agree": 0, "disagree": 0, "too_close_to_tell": 3}}, "rev-vdW-DF2 against r²SCAN+rVV10": {"on_each_member's_sign": {"agree": 3, "disagree": 0}, "on_each_pair's_order": {"agree": 0, "disagree": 0, "too_close_to_tell": 3}, "mean_difference": -36.3, "mean_absolute_difference_as_percent_of_the_mean_size": 3.9, "mean_absolute_difference_in_changes_between_members_as_percent_of_their_mean_size": null}, "PBEsol against r²SCAN+rVV10": {"on_each_member's_sign": {"agree": 3, "disagree": 0}, "on_each_pair's_order": {"agree": 0, "disagree": 0, "too_close_to_tell": 3}, "mean_difference": -60.7, "mean_absolute_difference_as_percent_of_the_mean_size": 6.6, "mean_absolute_difference_in_changes_between_members_as_percent_of_their_mean_size": null}}}, {"quantity": "the harmonic wavenumber of the highest heavy-atom stretch of Hal on M, after the step, in cm⁻¹", "methods_and_checks": ["Plane-wave PAW DFT on slabs in VASP 6.6.1, with each method's force constants at its own minimum, for the atoms around the named group alone. In the quantity's name, M stands for an added group's central atom, A for one of the face's own atoms other than C, N, O or a chalcogen, and Hal for a halogen. A mean is over r²SCAN+rVV10's modes of that motion, by our code's assignment, whatever their phase or intensity, so neither it nor a highest mode need be where a member's band peaks. The other methods' modes are matched to those. Anharmonicity, which these values lack, lowers a stretch of H by about 4%, or more if it's hydrogen-bonded. Against 31 measured bands of groups on semiconductors, r²SCAN+rVV10's wavenumbers (with anharmonicity for stretches of H, and otherwise harmonic) are a median 0.6% off, or 12 cm⁻¹, with 12 too high. 30 are within 6%, and the worst is 7% off. Of 23 differences of 20 cm⁻¹ or more between like bands, 23 have the right sign, and their median error is 30%. That passed our marks, which were a median of 2.5%, nine in ten within 6%, four signs in five, and differences to 50%."], "members": [{"member": "at two bonded surface atoms (bare Ge and bare Ge)", "note": "Here it's the highest heavy-atom stretch of Cl on Si.", "r²SCAN+rVV10": 535.0, "rev-vdW-DF2": 511.0, "PBEsol": 525.0}, {"member": "at two bonded surface atoms (bare Si and bare Ge)", "note": "Here it's the highest heavy-atom stretch of Cl on Si.", "r²SCAN+rVV10": 540.0, "rev-vdW-DF2": 517.0, "PBEsol": 530.0}, {"member": "at two bonded surface atoms (bare Si and bare Si)", "note": "Here it's the highest heavy-atom stretch of Cl on Si.", "r²SCAN+rVV10": 544.0, "rev-vdW-DF2": 521.0, "PBEsol": 533.0}], "agreement": {"margin": 10.0, "all methods": {"on_each_member's_sign": {"agree": 3, "disagree": 0}, "on_each_pair's_order": {"agree": 0, "disagree": 0, "too_close_to_tell": 3}}, "rev-vdW-DF2 against r²SCAN+rVV10": {"on_each_member's_sign": {"agree": 3, "disagree": 0}, "on_each_pair's_order": {"agree": 0, "disagree": 0, "too_close_to_tell": 3}, "mean_difference": -23.3, "mean_absolute_difference_as_percent_of_the_mean_size": 4.3, "mean_absolute_difference_in_changes_between_members_as_percent_of_their_mean_size": null}, "PBEsol against r²SCAN+rVV10": {"on_each_member's_sign": {"agree": 3, "disagree": 0}, "on_each_pair's_order": {"agree": 0, "disagree": 0, "too_close_to_tell": 3}, "mean_difference": -10.3, "mean_absolute_difference_as_percent_of_the_mean_size": 1.9, "mean_absolute_difference_in_changes_between_members_as_percent_of_their_mean_size": null}}}, {"quantity": "the harmonic wavenumber of the highest heavy-atom stretch of Hal on A, after the step, in cm⁻¹", "methods_and_checks": ["Plane-wave PAW DFT on slabs in VASP 6.6.1, with each method's force constants at its own minimum, for the atoms around the named group alone. In the quantity's name, M stands for an added group's central atom, A for one of the face's own atoms other than C, N, O or a chalcogen, and Hal for a halogen. A mean is over r²SCAN+rVV10's modes of that motion, by our code's assignment, whatever their phase or intensity, so neither it nor a highest mode need be where a member's band peaks. The other methods' modes are matched to those. Anharmonicity, which these values lack, lowers a stretch of H by about 4%, or more if it's hydrogen-bonded. Against 31 measured bands of groups on semiconductors, r²SCAN+rVV10's wavenumbers (with anharmonicity for stretches of H, and otherwise harmonic) are a median 0.6% off, or 12 cm⁻¹, with 12 too high. 30 are within 6%, and the worst is 7% off. Of 23 differences of 20 cm⁻¹ or more between like bands, 23 have the right sign, and their median error is 30%. That passed our marks, which were a median of 2.5%, nine in ten within 6%, four signs in five, and differences to 50%."], "members": [{"member": "at two bonded surface atoms (bare Ge and bare Ge)", "note": "Here it's the highest heavy-atom stretch of Cl on Ge.", "r²SCAN+rVV10": 367.0, "rev-vdW-DF2": 347.0, "PBEsol": 359.0}, {"member": "at two bonded surface atoms (bare Si and bare Ge)", "note": "Here it's the highest heavy-atom stretch of Cl on Si.", "r²SCAN+rVV10": 510.0, "rev-vdW-DF2": 487.0, "PBEsol": 502.0}, {"member": "at two bonded surface atoms (bare Si and bare Si)", "note": "Here it's the highest heavy-atom stretch of Cl on Si.", "r²SCAN+rVV10": 522.0, "rev-vdW-DF2": 502.0, "PBEsol": 511.0}], "agreement": {"margin": 10.0, "all methods": {"on_each_member's_sign": {"agree": 3, "disagree": 0}, "on_each_pair's_order": {"agree": 2, "disagree": 0, "too_close_to_tell": 1}}, "rev-vdW-DF2 against r²SCAN+rVV10": {"on_each_member's_sign": {"agree": 3, "disagree": 0}, "on_each_pair's_order": {"agree": 3, "disagree": 0}, "mean_difference": -21.0, "mean_absolute_difference_as_percent_of_the_mean_size": 4.5, "mean_absolute_difference_in_changes_between_members_as_percent_of_their_mean_size": 1.9}, "PBEsol against r²SCAN+rVV10": {"on_each_member's_sign": {"agree": 3, "disagree": 0}, "on_each_pair's_order": {"agree": 2, "disagree": 0, "too_close_to_tell": 1}, "mean_difference": -9.0, "mean_absolute_difference_as_percent_of_the_mean_size": 1.9, "mean_absolute_difference_in_changes_between_members_as_percent_of_their_mean_size": 1.9}}}]}